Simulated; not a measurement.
{"material": "PtCu", "space_group": "R-3m (166)", "method": "Plane-wave PAW DFT in our DFT code, on a perfect, fully ordered crystal, which may really be disordered, or stable only at another pressure or temperature. The main method, r²SCAN, relaxed it at 0 K within its space group, and searched its primitive cell for a lower electronic or magnetic state. Its Fermi surface is in r²SCAN, PBEsol, LAK (the meta-GGA of Lebeda, Aschebrock and Kümmel), HSE06 and r²SCAN with spin–orbit coupling, all from that structure and any moments, with no further search. Spin–orbit coupling is left out unless it's named. The interpolated bands were cut into sheets at a row of energies, for a thermal mean at 295 K, and Chambers's formula was summed over the electrons' semiclassical orbits on them, without magnetic breakdown. Except in any section on phonons, the scattering isn't calculated. Every state is assumed to have either the same mean free path λ or the same relaxation time, whose size then cancels from the weak-field Hall coefficient.", "definitions": "The Hall tensor R is that of E = (R B) × J, and is negative for electrons. Its mean is a third of its trace. The Hall density is 1/|eR|, from that mean, and counts the carriers only for a single round pocket. ρλ is the resistivity times an equal path, and its mean is that of the mean conductivity. The Hall mobility is the size of the mean R over the mean resistivity, so in an anisotropic metal it mixes directions. It's left out where the anisotropy is extreme, or puts it above the mobility for every choice of axes. The ballistic conductance is per area of the named plane. x lies along a, y in the plane of a and b, and z at right angles to both.", "tests": "Our tests, as shares of a Hall tensor's largest component (or of 0.5e-10 m³/C, if that is more), for assumed scattering: in the main method, finer meshes and sheets moved about 4,000 metals' tensors at 0 K by a median 0.3%, about one in 100 by over 10%, and the worst by 56%. Our own sum over the triangles stands in for the orbits where the usual sheets failed, where ρλ differs over tenfold between directions, or where the tensors at 0 and 295 K lie very far apart. In PBEsol, VASP with BoltzTraP2 repeated 131 cells of up to 8 atoms within a median 2.5% for equal paths and 5% for equal times, though a tenth were over about 20% off, and the worst 73%. The finer settings moved the mean transverse magnetoresistance at 100 T nm by a median 0.3% of itself and up to 20%, where it's over 0.001%. HSE06's k-mesh is twice as coarse as the others', and neither it nor the phonons' meshes were tested.", "lab_check": "Our Hall coefficients missed their lab check, which was fixed beforehand for equal paths. In 15 nonmagnetic compounds at room temperature, two of them silicides and none an aluminide, the main method's differed from the measured ones by a median 59%, with one sign wrong, and 5 of 14 elements' signs were wrong too. For equal times the compounds' differed by 57%, with no sign wrong. With the phonons' own scattering they differed by 39%, with no sign wrong, in the 14 that gave a value. Most of the measurements are of films or were read off figures, and three doubtful ones were left out. Other studies of three of our worst misses, which we looked for only afterwards, differ from those used by up to tenfold and lie nearer to ours, so these figures may overstate our errors up to twofold.", "series": ["The Cu–Pt system: Hall coefficients"], "doubts": ["Some of these results are doubtful; see the notes after them."], "with_the_phonons'_scattering": {"method": "The linearised Boltzmann equation was solved at 295 K, at each functional's own 0 K lattice and without spin–orbit coupling, with harmonic phonons and their couplings from density-functional perturbation theory. It leaves out thermal expansion, anharmonicity, defects and all other scattering. The mean free path is ρλ over the resistivity, averaged over three axes.", "by_method": {"r²SCAN": {"Hall_coefficient_1e-10_m3_C": {"field along a": 0.239, "field along c": 1.9, "mean": 0.793}, "resistivity_uohm_cm": {"along a": 2.89, "along c": 4.68, "mean": 3.31}, "mean_free_path_nm": 26.3, "Hall_mobility_cm2_V_s": 24.0, "cell_lengths_A": [2.718, 2.718, 12.769]}, "PBEsol": {"Hall_coefficient_1e-10_m3_C": {"field along a": 0.261, "field along c": 1.73, "mean": 0.752}, "resistivity_uohm_cm": {"along a": 2.77, "along c": 4.46, "mean": 3.17}, "mean_free_path_nm": 26.9, "Hall_mobility_cm2_V_s": 24.0, "cell_lengths_A": [2.7, 2.7, 12.736]}, "RPBE": {"Hall_coefficient_1e-10_m3_C": {"field along a": 0.239, "field along c": 1.87, "mean": 0.782}, "resistivity_uohm_cm": {"along a": 3.23, "along c": 4.97, "mean": 3.65}, "mean_free_path_nm": 24.6, "Hall_mobility_cm2_V_s": 21.0, "cell_lengths_A": [2.757, 2.757, 13.073]}}, "the_resistivity's_lab_check": "This method missed its lab check. At room temperature the main method differed from the measured phonon-limited resistivities of 10 compounds by a factor of 1.6 on average (7 too low). Studies of one compound can differ by 70%. It differed from 16 less certain values, most of which include defects' resistance, by a factor of 1.9 on average (15 too low)."}, "Hall_coefficient_at_295_K_for_assumed_scattering_1e-10_m3_C": {"r²SCAN": {"equal_mean_free_paths": {"field along a": -0.445, "field along c": 0.628, "mean": -0.087}, "equal_relaxation_times": {"field along a": -0.019, "field along c": 1.32, "mean": 0.429}}, "PBEsol": {"equal_mean_free_paths": {"field along a": -0.451, "field along c": 0.611, "mean": -0.097}, "equal_relaxation_times": {"field along a": -0.074, "field along c": 1.24, "mean": 0.363}}, "LAK": {"equal_mean_free_paths": {"field along a": -0.463, "field along c": 0.658, "mean": -0.089}, "equal_relaxation_times": {"field along a": 0.003, "field along c": 1.38, "mean": 0.463}}, "HSE06": {"equal_mean_free_paths": {"field along a": -0.497, "field along c": 0.695, "mean": -0.1}, "equal_relaxation_times": {"field along a": 0.082, "field along c": 1.42, "mean": 0.528}}, "r²SCAN with spin–orbit coupling": {"equal_mean_free_paths": {"field along a": -0.534, "field along c": 0.642, "mean": -0.142}, "equal_relaxation_times": {"field along a": -0.227, "field along c": 1.06, "mean": 0.201}}}, "its_mean_for_equal_paths": {"sign": "All 5 methods with a value have it negative, though they share that assumption.", "range_across_methods_1e-10_m3_C": 0.055, "as_percent_of_their_mean_size": 53.0, "equal_times_give_the_opposite_sign_in": ["r²SCAN", "PBEsol", "LAK", "HSE06", "r²SCAN with spin–orbit coupling"]}, "by_band_in_r²SCAN_for_equal_paths": {"about": "The bands near the Fermi level, upwards in energy, but for those with next to no part. Two that a screw axis sticks together on a face of the zone count as one.", "bands": [{"percent_of_the_conductivity": 21.7, "part_of_the_mean_Hall_coefficient_1e-10_m3_C": 0.937}, {"percent_of_the_conductivity": 51.7, "part_of_the_mean_Hall_coefficient_1e-10_m3_C": -0.207}, {"percent_of_the_conductivity": 26.7, "part_of_the_mean_Hall_coefficient_1e-10_m3_C": -0.817}]}, "magnetoresistance": {"about": "The rise of the resistivity in a field, in % and to no finer than 0.001, for equal paths. It depends only on the field times the path. A mean is over fields and currents along x, y and z. These values have no lab check.", "transverse_mean": {"r²SCAN": {"100 T nm": 0.63, "1000 T nm": 20.0}, "PBEsol": {"100 T nm": 0.66, "1000 T nm": 20.0}, "LAK": {"100 T nm": 0.6, "1000 T nm": 19.0}, "HSE06": {"100 T nm": 0.47, "1000 T nm": 18.0}, "r²SCAN with spin–orbit coupling": {"100 T nm": 0.52, "1000 T nm": 19.0}}, "longitudinal_mean": {"r²SCAN": {"100 T nm": 0.093, "1000 T nm": 3.3}, "PBEsol": {"100 T nm": 0.1, "1000 T nm": 3.7}, "LAK": {"100 T nm": 0.085, "1000 T nm": 3.1}, "HSE06": {"100 T nm": 0.055, "1000 T nm": 2.3}, "r²SCAN with spin–orbit coupling": {"100 T nm": 0.085, "1000 T nm": 3.2}}, "in_r²SCAN_at_100_T_nm": {"field along x": {"current along x": 0.061, "current along y": 0.15, "current along z": 1.1}, "field along y": {"current along x": 0.15, "current along y": 0.062, "current along z": 1.1}, "field along z": {"current along x": 0.67, "current along y": 0.67, "current along z": 0.16}}}, "Fermi_surface": {"r²SCAN": {"rho_lambda_1e-16_ohm_m2": {"along a": 6.73, "along c": 15.3, "mean": 8.27}, "mean_speed_1e5_m_s": 8.67, "ballistic_conductance_1e15_S_m2": {"(0001)": 0.505, "(10-10)": 1.0, "(11-20)": 1.04, "(10-11)": 1.01}}, "PBEsol": {"rho_lambda_1e-16_ohm_m2": {"along a": 6.77, "along c": 15.0, "mean": 8.28}, "mean_speed_1e5_m_s": 8.11, "ballistic_conductance_1e15_S_m2": {"(0001)": 0.513, "(10-10)": 0.998, "(11-20)": 1.03, "(10-11)": 1.0}}, "LAK": {"rho_lambda_1e-16_ohm_m2": {"along a": 6.71, "along c": 15.6, "mean": 8.29}, "mean_speed_1e5_m_s": 8.86, "ballistic_conductance_1e15_S_m2": {"(0001)": 0.495, "(10-10)": 1.0, "(11-20)": 1.04, "(10-11)": 1.01}}, "HSE06": {"rho_lambda_1e-16_ohm_m2": {"along a": 6.85, "along c": 15.7, "mean": 8.43}, "mean_speed_1e5_m_s": 10.8, "ballistic_conductance_1e15_S_m2": {"(0001)": 0.484, "(10-10)": 0.982, "(11-20)": 1.02, "(10-11)": 0.984}}, "r²SCAN with spin–orbit coupling": {"rho_lambda_1e-16_ohm_m2": {"along a": 7.15, "along c": 17.4, "mean": 8.91}, "mean_speed_1e5_m_s": 7.77, "ballistic_conductance_1e15_S_m2": {"(0001)": 0.449, "(10-10)": 0.931, "(11-20)": 0.975, "(10-11)": 0.934}}}, "at_0_K": {"Hall_coefficient_1e-10_m3_C": {"r²SCAN": {"equal_mean_free_paths": {"field along a": -0.444, "field along c": 0.621, "mean": -0.089}, "equal_relaxation_times": {"field along a": -0.007, "field along c": 1.32, "mean": 0.437}}}, "largest_change_of_a_component_with_finer_meshes_and_sheets_in_r²SCAN": {"equal_mean_free_paths": {"1e-10_m3_C": 0.001, "percent_of_the_largest_component": 0.2}, "equal_relaxation_times": {"1e-10_m3_C": 0.004, "percent_of_the_largest_component": 0.3}}}, "copper_calculated_likewise": {"Hall_coefficient_at_295_K_1e-10_m3_C": {"with_the_phonons'_scattering": {"r²SCAN": -0.399, "PBEsol": -0.389, "RPBE": -0.477}, "equal_mean_free_paths": {"r²SCAN": -0.357, "PBEsol": -0.358, "LAK": -0.35, "HSE06": -0.375}, "equal_relaxation_times": {"r²SCAN": -0.452, "PBEsol": -0.453, "LAK": -0.444, "HSE06": -0.472}}, "transverse_magnetoresistance_at_100_T_nm_percent": {"r²SCAN": 0.027, "PBEsol": 0.027, "LAK": 0.027, "HSE06": 0.028}}, "structure_in_r²SCAN": {"conventional_cell": {"lengths_A": [2.7179, 2.7179, 12.7688], "angles_deg": [90.0, 90.0, 120.0]}, "primitive_vectors_A": [[1.3589, 0.7846, 4.2563], [-1.3589, 0.7846, 4.2563], [0.0, -1.5692, 4.2563]], "fractional_sites": [["Pt", 0.0, 0.0, 0.0], ["Cu", 0.5, 0.5, 0.5]]}, "notes_on_the_results": {"doubts": ["The mean Hall coefficient's sign depends on the scattering: r²SCAN's for equal paths is the opposite of that for equal times and the phonons' own scattering in r²SCAN, PBEsol and RPBE, and so may be wrong.", "In r²SCAN its bands' parts of the mean Hall coefficient for equal paths nearly cancel, so unequal scattering could change even its sign.", "In r²SCAN its ρλ differs 2.3-fold between directions, so a polycrystal's Hall coefficient can lie far from this mean."]}, "run_times": ["r²SCAN relaxation of the crystal, with a search for lower electronic states, in our DFT code (2 atoms): 100 s on 32 vCPUs (AMD EPYC 9755).", "r²SCAN Fermi sheets at 295 K, with their orbits in a magnetic field, in our DFT code (2 atoms): 127 s on 16 vCPUs (Intel Xeon).", "r²SCAN Fermi sheets at 0 K, with their orbits in a magnetic field, in our DFT code, 2 runs (2 atoms): 12 to 19 s each on 16 vCPUs (AMD EPYC 9R45).", "PBEsol Fermi sheets at 295 K, with their orbits in a magnetic field, in our DFT code (2 atoms): 54 s on 16 vCPUs (AMD EPYC 9755).", "LAK Fermi sheets at 295 K, with their orbits in a magnetic field, in our DFT code (2 atoms): 39 s on 16 vCPUs (AMD EPYC).", "HSE06 Fermi sheets at 295 K, with their orbits in a magnetic field, in our DFT code (2 atoms): 43 s on 16 vCPUs (AMD EPYC 9R45).", "r²SCAN with spin–orbit coupling Fermi sheets at 295 K, with their orbits in a magnetic field, in our DFT code (2 atoms): 133 s on 16 vCPUs (Intel Xeon).", "r²SCAN phonons and their Hall coefficient, in our DFT code (2 atoms): 1,822 s on 32 vCPUs (Intel Xeon).", "PBEsol relaxation of the crystal, with a search for lower electronic states, in our DFT code (2 atoms): 67 s on 32 vCPUs (Intel Xeon).", "PBEsol phonons and their Hall coefficient, in our DFT code (2 atoms): 783 s on 32 vCPUs (Intel Xeon).", "RPBE relaxation of the crystal, with a search for lower electronic states, in our DFT code (2 atoms): 61 s on 32 vCPUs (AMD EPYC 9755).", "RPBE phonons and their Hall coefficient, in our DFT code (2 atoms): 695 s on 32 vCPUs (Intel Xeon)."]}